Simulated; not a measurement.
{"formula": "Ag3Ga(PO4)2", "space_group": "C2/m", "property": "Bader charges", "method": {"name": "r²SCAN, with Bader's analysis of the density", "program": "our DFT code", "known_error": "In our tests on over 100 crystals, our DFT code's and VASP's mean charges of an element differed by 0.01 e in the median, and by about 0.3 e at most, in perchlorates, where our DFT code's match a calculation with all the electrons."}, "notes": ["Sites are numbered by element in the order of the structure's list, and are given only where an element's atoms differ by 0.05 e or more.", "A Bader charge is not an oxidation state: in a salt it's usually smaller, and in an alloy it also counts how the atoms share the space.", "Our own script averages the atoms' charges, and gives any maximum of the density on a bond between two like atoms of a non-metal or metalloid to those atoms.", "The remaining notes are on the crystal's structure and ground state.", "r²SCAN puts Cu's and Ag's filled d levels too high, so such a compound's gap is typically 0.8 to 1.5 eV too narrow, and can close."], "values": {"mean_charges_e": {"Ag": 0.7, "Ga": 2.14, "P": 3.87, "O": -1.5}, "charges_of_unlike_sites_e": {"O1": -1.53, "O2": -1.46, "O3": -1.5}, "mean_basin_volumes_Å3": {"Ag": 17.6, "Ga": 6.7, "P": 2.7, "O": 12.5}}, "structure": {"cell": {"a": 8.454, "b": 5.277, "c": 7.443, "beta": 95.47}, "sites": [["Ag", "2a", 0, 0, 0], ["Ag", "4i", 0.3493, 0, 0.8403], ["Ga", "2c", 0, 0, 0.5], ["P", "4i", 0.3351, 0, 0.3042], ["O", "4i", 0.2215, 0, 0.4496], ["O", "4i", 0.2455, 0, 0.1132], ["O", "8j", 0.055, 0.2632, 0.6851]], "relaxed_in": "r²SCAN", "starting_structure": "a calculated one, made by putting other elements into a structure from the Materials Project or the Crystallography Open Database and relaxing it with the learned potential PET-OMat"}, "ground_state": {"method": "r²SCAN", "program": "our DFT code", "energy_above_hull_meV_per_atom": 14, "magnetic_order": "none"}, "run_times": {"this_property": ["Our DFT code, r²SCAN single point with Bader charges (14 atoms, 240 k-points): 34 s on 4 vCPUs (AMD EPYC)."]}}